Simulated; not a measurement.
{"formula": "Ni2TaAl", "space_group": "Fm-3m", "property": "surface energy and work function", "of": {"face": "(1 1 1)", "terminations": ["Al, with Ni at 0.86 Å beneath it as cut", "Ni, with Ta at 0.86 Å beneath it as cut"]}, "method": {"name": "r²SCAN on a slab", "program": "dft", "known_error": "In our r²SCAN tests, work functions were 0.2 eV too low on average and up to 0.7 (37 faces of 16 crystals), and five elements' mean surface energies within 21% of measurement; compounds' are untested."}, "notes": ["The slab has no spin, so any moment that Ni would take up at the face is left out.", "The surface stress is rough: in our test on one face of a metal, it went from 0.8 to 1.9 N/m with the mesh and the thickness.", "The cut breaks 26.2 Ni–Al (2.57 Å), 19.7 Ni–Ni (2.97 Å), 19.7 Ta–Al (2.97 Å) and 13.1 Ni–Ta (2.57 Å) bonds per nm², for the two new faces together.", "The slab's two sides differ, so its energy and stress are their means, and any pair of numbers is in the order of the terminations.", "The slab is bare and stoichiometric. A learned potential (PET-OMat) chose its cut and starting positions, from which r²SCAN relaxed it, with its middle held. A reconstruction may have been missed, and no other thickness was tried.", "The values leave out spin–orbit coupling.", "The remaining notes are on the crystal's structure and ground state.", "A real form can lie above another if it is made at high pressure or temperature. DFT can also misrank two forms, as r²SCAN puts rutile above anatase, and hcp Co above bcc."], "values": {"mean_surface_energy_J_per_m2": 2.48, "work_function_eV": [4.18, 4.63], "mean_tensile_surface_stress_averaged_over_directions_N_per_m": 0.8, "outer_atoms_move_out_from_slab_middle_A": [{"Al": -0.19}, {"Ni": -0.34}]}, "structure": {"cell": {"a": 5.935}, "sites": [["Ni", "8c", 0.25, 0.25, 0.25], ["Ta", "4a", 0, 0, 0], ["Al", "4b", 0.5, 0.5, 0.5]], "relaxed_in": "r²SCAN", "starting_structure": "a calculated one from the Materials Project", "slab": {"atoms": 20, "thickness_A": 17.1, "surface_cell": {"a": 4.2, "b": 4.2, "gamma": 120.0}}}, "ground_state": {"method": "r²SCAN", "program": "dft", "energy_above_hull_meV_per_atom": 13, "magnetic_order": "none"}, "notes_on_the_results": {"notes": ["Another cut of this face gives 2.31 J/m².", "The remaining notes are on the crystal's structure and ground state.", "The crystal lies 13 meV per atom above another structure of this formula, one from Alexandria in space group P6_3/mmc."]}, "run_times": {"this_property": ["The learned potential PET-OMat, first guess at the structure, which DFT may not use (4 atoms): 6 s on 4 vCPUs (Intel Xeon).", "The learned potential PET-OMat, screening and relaxations of candidate slabs, 3 runs (at most 112 atoms): from 23 s (1 face) to 86 s (7 faces) on 16 vCPUs, summing to 2.2 min.", "r²SCAN relaxation in a fixed cell, 5 runs (cell with vacuum): from 22 s (20 atoms, 81 k-points, 6 steps) to 45 s (40 atoms, 45 k-points, 5 steps) on 16 vCPUs, summing to 3.0 min.", "r²SCAN single point, 7 runs: from 20 s (20 atoms, 169 k-points, cell with vacuum) to 68 s (40 atoms, 104 k-points, cell with vacuum) on 16 vCPUs (AMD EPYC), summing to 4.5 min.", "r²SCAN single point, 3 runs (4 atoms): from 18 s (3,211 k-points) to 38 s (4,030 k-points) on 4 vCPUs (AMD EPYC), summing to 79 s.", "Together these used 2.7 vCPU-hours.", "These runs were for 5 cuts of its faces together."]}}